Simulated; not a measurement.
{"series": "2 H at the O vacancy of amorphous HfO₂ in a stack of amorphous HfO₂ on amorphous InGa₃Zn₂O₈, by its depth at interface 1, amorphous InGa₃Zn₂O₈ under amorphous HfO₂", "what_changes": "its depth, and with it the local bonds and strain, which differ from site to site", "about": "These values are gathered from the members' own records, and the series may have further members that aren't given here. A pair of members is compared in the methods that have both. The methods disagree on it if two put it in opposite orders, each by more than any stated margin, and it's otherwise too close to tell if one is within that margin. Signs are counted likewise. A percentage is null where the mean size is within the margin. Agreement between methods doesn't show that they're right.", "quantities": [{"quantity": "the binding energy against the free atoms or radicals, in eV, with the Fermi level at mid-gap in amorphous InGa₃Zn₂O₈", "methods_and_checks": ["Plane-wave PAW DFT, with waves that fade out about a cutoff of 510 eV and end at 561, the one k-point (¼, ¼, ¼) and 0.01 eV of Gaussian smearing. The meta-GGA r²SCAN and the screened hybrid HSE06 each relaxed all the atoms, at a fixed lattice. The learned potential PET-MAD proposed the forms. Each defect is in its lowest held charge, and a group such as OH is whole unless a note says otherwise. A layer's band edges are calculated apart, in the same functional on a k-mesh, and lined up by the potential at its inner atoms. They are the bulk material's, and lack a thin layer's confinement, though a monolayer's are those of the lone sheet. A crystal's have r²SCAN's shift from spin–orbit coupling, which nothing else has, and a glass's lie in the tails of its bands. Against 10 measured activation energies of H₂'s reaction with dangling bonds and of the H's loss, with zero-point terms, HSE06 was 0.35 eV off on average (16% of their size). That missed our marks, but beat predicting no change between like cases. The others' mean misses were: HISS 0.36 eV (17%), r²SCAN 0.39 eV (18%). At the Si and Ge of a channel, its barriers counted from H₂ in the gas were on average 0.33 eV too low (21%), and its energies to free an H atom 0.48 eV too high (18%). Some of the measured barriers count from H₂ dissolved in the oxide, which could move that first error by 0.1 eV (6%) either way. Those are all in Si, SiGe, SiC or SiO₂, and no other material's, passivant's or step's energy was checked. r²SCAN's anharmonic X–H stretches were on average 2.6% from 12 measured ones, some of them on free surfaces. That failed our check, as it did no better between like cases than predicting no change. Against 10 measured levels of dangling bonds at Si and SiC under SiO₂, HSE06 was 0.58 eV off on average (28% of the gap). That failed our check, as it did no better between like cases than predicting no change. On Si its +1/0 levels were on average 0.31 eV too low (28%), and its 0/−1 levels 0.13 eV too high (12%). On SiC those of a C adatom over a second-layer C, which may not be the measured centre, were 2.01 eV too high (62%). Against 46 measured levels of main-group defects in bulk crystals, placed in the middle of such stacks' channels, HSE06 gave a value for 43, and was 0.13 eV off on average (7% of the gap). That missed our marks, but beat predicting no change between like cases. Against 24 measured levels of transition metals placed likewise, HSE06 was 0.18 eV off on average (13% of the gap). That passed our check. Against 9 measured levels in insulators, which are less surely assigned, HSE06 gave a value for 7, and was 0.54 eV off on average (8% of the insulator's calculated gap), mostly too low. That missed our marks, but beat predicting no change between like cases. Against 36 measured valence offsets at insulators, HSE06 was 0.73 eV off on average (36% of their size), mostly too low. That missed our marks, but beat predicting no change between like cases. HSE06's isotropic hyperfine couplings were a median of 22% from 9 measured ones. That missed our marks, but beat predicting no change between like cases."], "members": [{"member": "at a depth of 0.2 Å (O113, which was bonded to two Hf and one In)", "note": "At mid-gap HSE06 has the charge +2 when bare, and +4 with the passivant. In HSE06's charge +4 the passivant has left the vacancy's neighbours, and bonds only to O91 and O97. That charge's energies and levels are those of the open vacancy with the passivant beside it. Bare: In HSE06's charge +2 the stack has rebonded well beyond the defect, and an atom over 5 Å away has moved by over 1 Å. Its energy and levels include that rearrangement. With the passivant: In charge +2 the atoms ended in different forms in HSE06 and r²SCAN, so part of their difference is one of structure.", "HSE06": 8.11, "HISS": 8.36, "r²SCAN": 7.54}, {"member": "at a depth of 1.0 Å (O210, which was bonded to three Hf)", "note": "At mid-gap HSE06 has the charge +2 when bare, and +4 with the passivant. In HSE06's charge +4 the passivant has left the vacancy's neighbours, and bonds only to O137 and O63. That charge's energies and levels are those of the open vacancy with the passivant beside it. In HSE06's charge +3 the passivant has left the vacancy's neighbours, and bonds only to O117 and O229. That charge's energies and levels are those of the open vacancy with the passivant beside it. Bare: In HSE06 these atoms have left their sites in the clean stack, by up to 2.1 Å: in charge +2, Zn51 and Hf161. The energies and levels of such a charge include that rearrangement. With the passivant: In HSE06 these atoms have left their sites in the clean stack, by up to 2.0 Å: in charge +4, Zn51 and Hf161. The energies and levels of such a charge include that rearrangement.", "HSE06": 7.66, "HISS": 7.88, "r²SCAN": 7.16}, {"member": "at a depth of 2.0 Å (O193, which was bonded to three Hf and one Zn)", "note": "At mid-gap HSE06 has the charge +2 when bare, and +4 with the passivant. In HSE06's charge +4 the passivant has left the vacancy's neighbours, and bonds only to O237 and O88. That charge's energies and levels are those of the open vacancy with the passivant beside it. Bare: In HSE06's charge +2 the stack has rebonded well beyond the defect, and an atom over 5 Å away has moved by over 1 Å. Its energy and levels include that rearrangement. With the passivant: In HSE06 these atoms have left their sites in the clean stack, by up to 1.5 Å: in charge +4, Zn42. The energies and levels of such a charge include that rearrangement. With the passivant: In HSE06's charge +4 the stack has rebonded well beyond the defect, and an atom over 5 Å away has moved by over 1 Å. Its energy and levels include that rearrangement."}, {"member": "at a depth of 5.8 Å (O221, which was bonded to four Hf)", "note": "At mid-gap HSE06 has the charge +2 when bare, and +4 with the passivant. In HSE06's charge +4 the passivant has left the vacancy's neighbours, and bonds only to O131 and O248. That charge's energies and levels are those of the open vacancy with the passivant beside it. In HSE06's charge +3 the passivant has left the vacancy's neighbours, and bonds only to O131 and O202. That charge's energies and levels are those of the open vacancy with the passivant beside it.", "HISS": 8.48, "r²SCAN": 7.63}]}, {"quantity": "the energy that passivation takes up, in eV, with atoms exchanged with their elements and the Fermi level at mid-gap in amorphous InGa₃Zn₂O₈", "methods_and_checks": ["Plane-wave PAW DFT, with waves that fade out about a cutoff of 510 eV and end at 561, the one k-point (¼, ¼, ¼) and 0.01 eV of Gaussian smearing. The meta-GGA r²SCAN and the screened hybrid HSE06 each relaxed all the atoms, at a fixed lattice. The learned potential PET-MAD proposed the forms. Each defect is in its lowest held charge, and a group such as OH is whole unless a note says otherwise. A layer's band edges are calculated apart, in the same functional on a k-mesh, and lined up by the potential at its inner atoms. They are the bulk material's, and lack a thin layer's confinement, though a monolayer's are those of the lone sheet. A crystal's have r²SCAN's shift from spin–orbit coupling, which nothing else has, and a glass's lie in the tails of its bands. Against 10 measured activation energies of H₂'s reaction with dangling bonds and of the H's loss, with zero-point terms, HSE06 was 0.35 eV off on average (16% of their size). That missed our marks, but beat predicting no change between like cases. The others' mean misses were: HISS 0.36 eV (17%), r²SCAN 0.39 eV (18%). At the Si and Ge of a channel, its barriers counted from H₂ in the gas were on average 0.33 eV too low (21%), and its energies to free an H atom 0.48 eV too high (18%). Some of the measured barriers count from H₂ dissolved in the oxide, which could move that first error by 0.1 eV (6%) either way. Those are all in Si, SiGe, SiC or SiO₂, and no other material's, passivant's or step's energy was checked. r²SCAN's anharmonic X–H stretches were on average 2.6% from 12 measured ones, some of them on free surfaces. That failed our check, as it did no better between like cases than predicting no change. Against 10 measured levels of dangling bonds at Si and SiC under SiO₂, HSE06 was 0.58 eV off on average (28% of the gap). That failed our check, as it did no better between like cases than predicting no change. On Si its +1/0 levels were on average 0.31 eV too low (28%), and its 0/−1 levels 0.13 eV too high (12%). On SiC those of a C adatom over a second-layer C, which may not be the measured centre, were 2.01 eV too high (62%). Against 46 measured levels of main-group defects in bulk crystals, placed in the middle of such stacks' channels, HSE06 gave a value for 43, and was 0.13 eV off on average (7% of the gap). That missed our marks, but beat predicting no change between like cases. Against 24 measured levels of transition metals placed likewise, HSE06 was 0.18 eV off on average (13% of the gap). That passed our check. Against 9 measured levels in insulators, which are less surely assigned, HSE06 gave a value for 7, and was 0.54 eV off on average (8% of the insulator's calculated gap), mostly too low. That missed our marks, but beat predicting no change between like cases. Against 36 measured valence offsets at insulators, HSE06 was 0.73 eV off on average (36% of their size), mostly too low. That missed our marks, but beat predicting no change between like cases. HSE06's isotropic hyperfine couplings were a median of 22% from 9 measured ones. That missed our marks, but beat predicting no change between like cases."], "members": [{"member": "at a depth of 0.2 Å (O113, which was bonded to two Hf and one In)", "note": "At mid-gap HSE06 has the charge +2 when bare, and +4 with the passivant. In HSE06's charge +4 the passivant has left the vacancy's neighbours, and bonds only to O91 and O97. That charge's energies and levels are those of the open vacancy with the passivant beside it. Bare: In HSE06's charge +2 the stack has rebonded well beyond the defect, and an atom over 5 Å away has moved by over 1 Å. Its energy and levels include that rearrangement. With the passivant: In charge +2 the atoms ended in different forms in HSE06 and r²SCAN, so part of their difference is one of structure."}, {"member": "at a depth of 1.0 Å (O210, which was bonded to three Hf)", "note": "At mid-gap HSE06 has the charge +2 when bare, and +4 with the passivant. In HSE06's charge +4 the passivant has left the vacancy's neighbours, and bonds only to O137 and O63. That charge's energies and levels are those of the open vacancy with the passivant beside it. In HSE06's charge +3 the passivant has left the vacancy's neighbours, and bonds only to O117 and O229. That charge's energies and levels are those of the open vacancy with the passivant beside it. Bare: In HSE06 these atoms have left their sites in the clean stack, by up to 2.1 Å: in charge +2, Zn51 and Hf161. The energies and levels of such a charge include that rearrangement. With the passivant: In HSE06 these atoms have left their sites in the clean stack, by up to 2.0 Å: in charge +4, Zn51 and Hf161. The energies and levels of such a charge include that rearrangement.", "HSE06": -3.13, "HISS": -3.35, "r²SCAN": -2.49}, {"member": "at a depth of 2.0 Å (O193, which was bonded to three Hf and one Zn)", "note": "At mid-gap HSE06 has the charge +2 when bare, and +4 with the passivant. In HSE06's charge +4 the passivant has left the vacancy's neighbours, and bonds only to O237 and O88. That charge's energies and levels are those of the open vacancy with the passivant beside it. Bare: In HSE06's charge +2 the stack has rebonded well beyond the defect, and an atom over 5 Å away has moved by over 1 Å. Its energy and levels include that rearrangement. With the passivant: In HSE06 these atoms have left their sites in the clean stack, by up to 1.5 Å: in charge +4, Zn42. The energies and levels of such a charge include that rearrangement. With the passivant: In HSE06's charge +4 the stack has rebonded well beyond the defect, and an atom over 5 Å away has moved by over 1 Å. Its energy and levels include that rearrangement."}, {"member": "at a depth of 5.8 Å (O221, which was bonded to four Hf)", "note": "At mid-gap HSE06 has the charge +2 when bare, and +4 with the passivant. In HSE06's charge +4 the passivant has left the vacancy's neighbours, and bonds only to O131 and O248. That charge's energies and levels are those of the open vacancy with the passivant beside it. In HSE06's charge +3 the passivant has left the vacancy's neighbours, and bonds only to O131 and O202. That charge's energies and levels are those of the open vacancy with the passivant beside it.", "HSE06": -3.69, "HISS": -3.95, "r²SCAN": -2.97}]}, {"quantity": "the level +4/+2 with the passivant, in eV over the valence edge of amorphous InGa₃Zn₂O₈", "methods_and_checks": ["Plane-wave PAW DFT, with waves that fade out about a cutoff of 510 eV and end at 561, the one k-point (¼, ¼, ¼) and 0.01 eV of Gaussian smearing. The meta-GGA r²SCAN and the screened hybrid HSE06 each relaxed all the atoms, at a fixed lattice. The learned potential PET-MAD proposed the forms. Each defect is in its lowest held charge, and a group such as OH is whole unless a note says otherwise. A layer's band edges are calculated apart, in the same functional on a k-mesh, and lined up by the potential at its inner atoms. They are the bulk material's, and lack a thin layer's confinement, though a monolayer's are those of the lone sheet. A crystal's have r²SCAN's shift from spin–orbit coupling, which nothing else has, and a glass's lie in the tails of its bands. Against 10 measured activation energies of H₂'s reaction with dangling bonds and of the H's loss, with zero-point terms, HSE06 was 0.35 eV off on average (16% of their size). That missed our marks, but beat predicting no change between like cases. The others' mean misses were: HISS 0.36 eV (17%), r²SCAN 0.39 eV (18%). At the Si and Ge of a channel, its barriers counted from H₂ in the gas were on average 0.33 eV too low (21%), and its energies to free an H atom 0.48 eV too high (18%). Some of the measured barriers count from H₂ dissolved in the oxide, which could move that first error by 0.1 eV (6%) either way. Those are all in Si, SiGe, SiC or SiO₂, and no other material's, passivant's or step's energy was checked. r²SCAN's anharmonic X–H stretches were on average 2.6% from 12 measured ones, some of them on free surfaces. That failed our check, as it did no better between like cases than predicting no change. Against 10 measured levels of dangling bonds at Si and SiC under SiO₂, HSE06 was 0.58 eV off on average (28% of the gap). That failed our check, as it did no better between like cases than predicting no change. On Si its +1/0 levels were on average 0.31 eV too low (28%), and its 0/−1 levels 0.13 eV too high (12%). On SiC those of a C adatom over a second-layer C, which may not be the measured centre, were 2.01 eV too high (62%). Against 46 measured levels of main-group defects in bulk crystals, placed in the middle of such stacks' channels, HSE06 gave a value for 43, and was 0.13 eV off on average (7% of the gap). That missed our marks, but beat predicting no change between like cases. Against 24 measured levels of transition metals placed likewise, HSE06 was 0.18 eV off on average (13% of the gap). That passed our check. Against 9 measured levels in insulators, which are less surely assigned, HSE06 gave a value for 7, and was 0.54 eV off on average (8% of the insulator's calculated gap), mostly too low. That missed our marks, but beat predicting no change between like cases. Against 36 measured valence offsets at insulators, HSE06 was 0.73 eV off on average (36% of their size), mostly too low. That missed our marks, but beat predicting no change between like cases. HSE06's isotropic hyperfine couplings were a median of 22% from 9 measured ones. That missed our marks, but beat predicting no change between like cases."], "members": [{"member": "at a depth of 0.2 Å (O113, which was bonded to two Hf and one In)", "note": "In HSE06's charge +4 the passivant has left the vacancy's neighbours, and bonds only to O91 and O97. That charge's energies and levels are those of the open vacancy with the passivant beside it. Bare: In HSE06's charge +2 the stack has rebonded well beyond the defect, and an atom over 5 Å away has moved by over 1 Å. Its energy and levels include that rearrangement. With the passivant: In charge +2 the atoms ended in different forms in HSE06 and r²SCAN, so part of their difference is one of structure.", "HSE06": 3.43, "HISS": 3.99, "TASK": 2.69}, {"member": "at a depth of 1.0 Å (O210, which was bonded to three Hf)", "note": "In HSE06's charge +4 the passivant has left the vacancy's neighbours, and bonds only to O137 and O63. That charge's energies and levels are those of the open vacancy with the passivant beside it. In HSE06's charge +3 the passivant has left the vacancy's neighbours, and bonds only to O117 and O229. That charge's energies and levels are those of the open vacancy with the passivant beside it. Bare: In HSE06 these atoms have left their sites in the clean stack, by up to 2.1 Å: in charge +2, Zn51 and Hf161. The energies and levels of such a charge include that rearrangement. With the passivant: In HSE06 these atoms have left their sites in the clean stack, by up to 2.0 Å: in charge +4, Zn51 and Hf161. The energies and levels of such a charge include that rearrangement.", "HSE06": 3.11, "HISS": 3.81, "TASK": 1.87, "r²SCAN": 2.09}, {"member": "at a depth of 2.0 Å (O193, which was bonded to three Hf and one Zn)", "note": "In HSE06's charge +4 the passivant has left the vacancy's neighbours, and bonds only to O237 and O88. That charge's energies and levels are those of the open vacancy with the passivant beside it. Bare: In HSE06's charge +2 the stack has rebonded well beyond the defect, and an atom over 5 Å away has moved by over 1 Å. Its energy and levels include that rearrangement. With the passivant: In HSE06 these atoms have left their sites in the clean stack, by up to 1.5 Å: in charge +4, Zn42. The energies and levels of such a charge include that rearrangement. With the passivant: In HSE06's charge +4 the stack has rebonded well beyond the defect, and an atom over 5 Å away has moved by over 1 Å. Its energy and levels include that rearrangement."}, {"member": "at a depth of 5.8 Å (O221, which was bonded to four Hf)", "note": "In HSE06's charge +4 the passivant has left the vacancy's neighbours, and bonds only to O131 and O248. That charge's energies and levels are those of the open vacancy with the passivant beside it. In HSE06's charge +3 the passivant has left the vacancy's neighbours, and bonds only to O131 and O202. That charge's energies and levels are those of the open vacancy with the passivant beside it.", "HSE06": 3.18, "HISS": 3.72, "TASK": 2.37, "r²SCAN": 2.26}]}, {"quantity": "the level +2/0 with the passivant, in eV over the valence edge of amorphous InGa₃Zn₂O₈", "methods_and_checks": ["Plane-wave PAW DFT, with waves that fade out about a cutoff of 510 eV and end at 561, the one k-point (¼, ¼, ¼) and 0.01 eV of Gaussian smearing. The meta-GGA r²SCAN and the screened hybrid HSE06 each relaxed all the atoms, at a fixed lattice. The learned potential PET-MAD proposed the forms. Each defect is in its lowest held charge, and a group such as OH is whole unless a note says otherwise. A layer's band edges are calculated apart, in the same functional on a k-mesh, and lined up by the potential at its inner atoms. They are the bulk material's, and lack a thin layer's confinement, though a monolayer's are those of the lone sheet. A crystal's have r²SCAN's shift from spin–orbit coupling, which nothing else has, and a glass's lie in the tails of its bands. Against 10 measured activation energies of H₂'s reaction with dangling bonds and of the H's loss, with zero-point terms, HSE06 was 0.35 eV off on average (16% of their size). That missed our marks, but beat predicting no change between like cases. The others' mean misses were: HISS 0.36 eV (17%), r²SCAN 0.39 eV (18%). At the Si and Ge of a channel, its barriers counted from H₂ in the gas were on average 0.33 eV too low (21%), and its energies to free an H atom 0.48 eV too high (18%). Some of the measured barriers count from H₂ dissolved in the oxide, which could move that first error by 0.1 eV (6%) either way. Those are all in Si, SiGe, SiC or SiO₂, and no other material's, passivant's or step's energy was checked. r²SCAN's anharmonic X–H stretches were on average 2.6% from 12 measured ones, some of them on free surfaces. That failed our check, as it did no better between like cases than predicting no change. Against 10 measured levels of dangling bonds at Si and SiC under SiO₂, HSE06 was 0.58 eV off on average (28% of the gap). That failed our check, as it did no better between like cases than predicting no change. On Si its +1/0 levels were on average 0.31 eV too low (28%), and its 0/−1 levels 0.13 eV too high (12%). On SiC those of a C adatom over a second-layer C, which may not be the measured centre, were 2.01 eV too high (62%). Against 46 measured levels of main-group defects in bulk crystals, placed in the middle of such stacks' channels, HSE06 gave a value for 43, and was 0.13 eV off on average (7% of the gap). That missed our marks, but beat predicting no change between like cases. Against 24 measured levels of transition metals placed likewise, HSE06 was 0.18 eV off on average (13% of the gap). That passed our check. Against 9 measured levels in insulators, which are less surely assigned, HSE06 gave a value for 7, and was 0.54 eV off on average (8% of the insulator's calculated gap), mostly too low. That missed our marks, but beat predicting no change between like cases. Against 36 measured valence offsets at insulators, HSE06 was 0.73 eV off on average (36% of their size), mostly too low. That missed our marks, but beat predicting no change between like cases. HSE06's isotropic hyperfine couplings were a median of 22% from 9 measured ones. That missed our marks, but beat predicting no change between like cases."], "members": [{"member": "at a depth of 0.2 Å (O113, which was bonded to two Hf and one In)", "note": "In HSE06's charge +4 the passivant has left the vacancy's neighbours, and bonds only to O91 and O97. That charge's energies and levels are those of the open vacancy with the passivant beside it. Bare: In HSE06's charge +2 the stack has rebonded well beyond the defect, and an atom over 5 Å away has moved by over 1 Å. Its energy and levels include that rearrangement. With the passivant: In charge +2 the atoms ended in different forms in HSE06 and r²SCAN, so part of their difference is one of structure.", "HSE06": 3.82, "HISS": 4.46, "TASK": 3.01, "r²SCAN": 2.89}, {"member": "at a depth of 1.0 Å (O210, which was bonded to three Hf)", "note": "In HSE06's charge +4 the passivant has left the vacancy's neighbours, and bonds only to O137 and O63. That charge's energies and levels are those of the open vacancy with the passivant beside it. In HSE06's charge +3 the passivant has left the vacancy's neighbours, and bonds only to O117 and O229. That charge's energies and levels are those of the open vacancy with the passivant beside it. Bare: In HSE06 these atoms have left their sites in the clean stack, by up to 2.1 Å: in charge +2, Zn51 and Hf161. The energies and levels of such a charge include that rearrangement. With the passivant: In HSE06 these atoms have left their sites in the clean stack, by up to 2.0 Å: in charge +4, Zn51 and Hf161. The energies and levels of such a charge include that rearrangement.", "HSE06": 3.6, "HISS": 4.15, "TASK": 2.81}, {"member": "at a depth of 2.0 Å (O193, which was bonded to three Hf and one Zn)", "note": "In HSE06's charge +4 the passivant has left the vacancy's neighbours, and bonds only to O237 and O88. That charge's energies and levels are those of the open vacancy with the passivant beside it. Bare: In HSE06's charge +2 the stack has rebonded well beyond the defect, and an atom over 5 Å away has moved by over 1 Å. Its energy and levels include that rearrangement. With the passivant: In HSE06 these atoms have left their sites in the clean stack, by up to 1.5 Å: in charge +4, Zn42. The energies and levels of such a charge include that rearrangement. With the passivant: In HSE06's charge +4 the stack has rebonded well beyond the defect, and an atom over 5 Å away has moved by over 1 Å. Its energy and levels include that rearrangement.", "HSE06": 3.78, "HISS": 4.39, "TASK": 3.04, "r²SCAN": 2.83}]}, {"quantity": "the level +4/+3 with the passivant, in eV over the valence edge of amorphous InGa₃Zn₂O₈", "methods_and_checks": ["Plane-wave PAW DFT, with waves that fade out about a cutoff of 510 eV and end at 561, the one k-point (¼, ¼, ¼) and 0.01 eV of Gaussian smearing. The meta-GGA r²SCAN and the screened hybrid HSE06 each relaxed all the atoms, at a fixed lattice. The learned potential PET-MAD proposed the forms. Each defect is in its lowest held charge, and a group such as OH is whole unless a note says otherwise. A layer's band edges are calculated apart, in the same functional on a k-mesh, and lined up by the potential at its inner atoms. They are the bulk material's, and lack a thin layer's confinement, though a monolayer's are those of the lone sheet. A crystal's have r²SCAN's shift from spin–orbit coupling, which nothing else has, and a glass's lie in the tails of its bands. Against 10 measured activation energies of H₂'s reaction with dangling bonds and of the H's loss, with zero-point terms, HSE06 was 0.35 eV off on average (16% of their size). That missed our marks, but beat predicting no change between like cases. The others' mean misses were: HISS 0.36 eV (17%), r²SCAN 0.39 eV (18%). At the Si and Ge of a channel, its barriers counted from H₂ in the gas were on average 0.33 eV too low (21%), and its energies to free an H atom 0.48 eV too high (18%). Some of the measured barriers count from H₂ dissolved in the oxide, which could move that first error by 0.1 eV (6%) either way. Those are all in Si, SiGe, SiC or SiO₂, and no other material's, passivant's or step's energy was checked. r²SCAN's anharmonic X–H stretches were on average 2.6% from 12 measured ones, some of them on free surfaces. That failed our check, as it did no better between like cases than predicting no change. Against 10 measured levels of dangling bonds at Si and SiC under SiO₂, HSE06 was 0.58 eV off on average (28% of the gap). That failed our check, as it did no better between like cases than predicting no change. On Si its +1/0 levels were on average 0.31 eV too low (28%), and its 0/−1 levels 0.13 eV too high (12%). On SiC those of a C adatom over a second-layer C, which may not be the measured centre, were 2.01 eV too high (62%). Against 46 measured levels of main-group defects in bulk crystals, placed in the middle of such stacks' channels, HSE06 gave a value for 43, and was 0.13 eV off on average (7% of the gap). That missed our marks, but beat predicting no change between like cases. Against 24 measured levels of transition metals placed likewise, HSE06 was 0.18 eV off on average (13% of the gap). That passed our check. Against 9 measured levels in insulators, which are less surely assigned, HSE06 gave a value for 7, and was 0.54 eV off on average (8% of the insulator's calculated gap), mostly too low. That missed our marks, but beat predicting no change between like cases. Against 36 measured valence offsets at insulators, HSE06 was 0.73 eV off on average (36% of their size), mostly too low. That missed our marks, but beat predicting no change between like cases. HSE06's isotropic hyperfine couplings were a median of 22% from 9 measured ones. That missed our marks, but beat predicting no change between like cases."], "members": [{"member": "at a depth of 1.0 Å (O210, which was bonded to three Hf)", "note": "In HSE06 these two charges are never the lowest together. In HSE06's charge +4 the passivant has left the vacancy's neighbours, and bonds only to O137 and O63. That charge's energies and levels are those of the open vacancy with the passivant beside it. In HSE06's charge +3 the passivant has left the vacancy's neighbours, and bonds only to O117 and O229. That charge's energies and levels are those of the open vacancy with the passivant beside it. Bare: In HSE06 these atoms have left their sites in the clean stack, by up to 2.1 Å: in charge +2, Zn51 and Hf161. The energies and levels of such a charge include that rearrangement. With the passivant: In HSE06 these atoms have left their sites in the clean stack, by up to 2.0 Å: in charge +4, Zn51 and Hf161. The energies and levels of such a charge include that rearrangement.", "HSE06": 5.36, "HISS": 6.25, "TASK": 4.11, "r²SCAN": 4.26}, {"member": "at a depth of 5.8 Å (O221, which was bonded to four Hf)", "note": "In HSE06 these two charges are never the lowest together. In HSE06's charge +4 the passivant has left the vacancy's neighbours, and bonds only to O131 and O248. That charge's energies and levels are those of the open vacancy with the passivant beside it. In HSE06's charge +3 the passivant has left the vacancy's neighbours, and bonds only to O131 and O202. That charge's energies and levels are those of the open vacancy with the passivant beside it.", "HSE06": 4.83, "HISS": 5.46, "TASK": 4.34, "r²SCAN": 3.89}], "agreement": {"margin": 0.05, "HISS against HSE06": {"on_each_member's_sign": {"agree": 2, "disagree": 0}, "on_each_pair's_order": {"agree": 1, "disagree": 0}, "mean_difference": 0.76, "mean_absolute_difference_as_percent_of_the_mean_size": 14.9, "mean_absolute_difference_in_changes_between_members_as_percent_of_their_mean_size": 49.1}, "TASK against HSE06": {"on_each_member's_sign": {"agree": 2, "disagree": 0}, "on_each_pair's_order": {"agree": 0, "disagree": 1}, "mean_difference": -0.87, "mean_absolute_difference_as_percent_of_the_mean_size": 17.1, "mean_absolute_difference_in_changes_between_members_as_percent_of_their_mean_size": 143.4}, "r²SCAN against HSE06": {"on_each_member's_sign": {"agree": 2, "disagree": 0}, "on_each_pair's_order": {"agree": 1, "disagree": 0}, "mean_difference": -1.02, "mean_absolute_difference_as_percent_of_the_mean_size": 20.0, "mean_absolute_difference_in_changes_between_members_as_percent_of_their_mean_size": 30.2}}}, {"quantity": "the level +3/+2 with the passivant, in eV over the valence edge of amorphous InGa₃Zn₂O₈", "methods_and_checks": ["Plane-wave PAW DFT, with waves that fade out about a cutoff of 510 eV and end at 561, the one k-point (¼, ¼, ¼) and 0.01 eV of Gaussian smearing. The meta-GGA r²SCAN and the screened hybrid HSE06 each relaxed all the atoms, at a fixed lattice. The learned potential PET-MAD proposed the forms. Each defect is in its lowest held charge, and a group such as OH is whole unless a note says otherwise. A layer's band edges are calculated apart, in the same functional on a k-mesh, and lined up by the potential at its inner atoms. They are the bulk material's, and lack a thin layer's confinement, though a monolayer's are those of the lone sheet. A crystal's have r²SCAN's shift from spin–orbit coupling, which nothing else has, and a glass's lie in the tails of its bands. Against 10 measured activation energies of H₂'s reaction with dangling bonds and of the H's loss, with zero-point terms, HSE06 was 0.35 eV off on average (16% of their size). That missed our marks, but beat predicting no change between like cases. The others' mean misses were: HISS 0.36 eV (17%), r²SCAN 0.39 eV (18%). At the Si and Ge of a channel, its barriers counted from H₂ in the gas were on average 0.33 eV too low (21%), and its energies to free an H atom 0.48 eV too high (18%). Some of the measured barriers count from H₂ dissolved in the oxide, which could move that first error by 0.1 eV (6%) either way. Those are all in Si, SiGe, SiC or SiO₂, and no other material's, passivant's or step's energy was checked. r²SCAN's anharmonic X–H stretches were on average 2.6% from 12 measured ones, some of them on free surfaces. That failed our check, as it did no better between like cases than predicting no change. Against 10 measured levels of dangling bonds at Si and SiC under SiO₂, HSE06 was 0.58 eV off on average (28% of the gap). That failed our check, as it did no better between like cases than predicting no change. On Si its +1/0 levels were on average 0.31 eV too low (28%), and its 0/−1 levels 0.13 eV too high (12%). On SiC those of a C adatom over a second-layer C, which may not be the measured centre, were 2.01 eV too high (62%). Against 46 measured levels of main-group defects in bulk crystals, placed in the middle of such stacks' channels, HSE06 gave a value for 43, and was 0.13 eV off on average (7% of the gap). That missed our marks, but beat predicting no change between like cases. Against 24 measured levels of transition metals placed likewise, HSE06 was 0.18 eV off on average (13% of the gap). That passed our check. Against 9 measured levels in insulators, which are less surely assigned, HSE06 gave a value for 7, and was 0.54 eV off on average (8% of the insulator's calculated gap), mostly too low. That missed our marks, but beat predicting no change between like cases. Against 36 measured valence offsets at insulators, HSE06 was 0.73 eV off on average (36% of their size), mostly too low. That missed our marks, but beat predicting no change between like cases. HSE06's isotropic hyperfine couplings were a median of 22% from 9 measured ones. That missed our marks, but beat predicting no change between like cases."], "members": [{"member": "at a depth of 1.0 Å (O210, which was bonded to three Hf)", "note": "In HSE06 these two charges are never the lowest together. In HSE06's charge +4 the passivant has left the vacancy's neighbours, and bonds only to O137 and O63. That charge's energies and levels are those of the open vacancy with the passivant beside it. In HSE06's charge +3 the passivant has left the vacancy's neighbours, and bonds only to O117 and O229. That charge's energies and levels are those of the open vacancy with the passivant beside it. Bare: In HSE06 these atoms have left their sites in the clean stack, by up to 2.1 Å: in charge +2, Zn51 and Hf161. The energies and levels of such a charge include that rearrangement. With the passivant: In HSE06 these atoms have left their sites in the clean stack, by up to 2.0 Å: in charge +4, Zn51 and Hf161. The energies and levels of such a charge include that rearrangement.", "HSE06": 0.85, "HISS": 1.36, "TASK": -0.38, "r²SCAN": -0.08}, {"member": "at a depth of 5.8 Å (O221, which was bonded to four Hf)", "note": "In HSE06 these two charges are never the lowest together. In HSE06's charge +4 the passivant has left the vacancy's neighbours, and bonds only to O131 and O248. That charge's energies and levels are those of the open vacancy with the passivant beside it. In HSE06's charge +3 the passivant has left the vacancy's neighbours, and bonds only to O131 and O202. That charge's energies and levels are those of the open vacancy with the passivant beside it.", "HSE06": 1.54, "HISS": 1.99, "TASK": 0.4, "r²SCAN": 0.63}], "agreement": {"margin": 0.05, "HISS against HSE06": {"on_each_member's_sign": {"agree": 2, "disagree": 0}, "on_each_pair's_order": {"agree": 1, "disagree": 0}, "mean_difference": 0.48, "mean_absolute_difference_as_percent_of_the_mean_size": 40.2, "mean_absolute_difference_in_changes_between_members_as_percent_of_their_mean_size": 8.7}, "TASK against HSE06": {"on_each_member's_sign": {"agree": 1, "disagree": 1}, "on_each_pair's_order": {"agree": 1, "disagree": 0}, "mean_difference": -1.19, "mean_absolute_difference_as_percent_of_the_mean_size": 99.2, "mean_absolute_difference_in_changes_between_members_as_percent_of_their_mean_size": 13.0}, "r²SCAN against HSE06": {"on_each_member's_sign": {"agree": 1, "disagree": 1}, "on_each_pair's_order": {"agree": 1, "disagree": 0}, "mean_difference": -0.92, "mean_absolute_difference_as_percent_of_the_mean_size": 77.0, "mean_absolute_difference_in_changes_between_members_as_percent_of_their_mean_size": 2.9}}}]}